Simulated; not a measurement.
{"formula": "(N2H5)4(P4O12)", "space_group": "P-1", "property": "refractive index and optical absorption", "method": {"name": "r²SCAN+rVV10 by independent particles, moved to HSE06's gap, without excitons, local fields, phonons or spin–orbit coupling", "program": "dft", "known_error": "In our tests on three crystals of molecules or rare-gas atoms the refractive index was 6 to 9% too high, partly because their relaxed cells are denser than the measured ones."}, "notes": ["The onsets rest on HSE06's gap, which is too narrow in such crystals, and leave out excitons, which lower a real edge and so take back much of that error, or reverse it. In our two tests, that gap lay 0.3 and 0.4 eV above the measured edge of absorption.", "The remaining notes are on the crystal's structure and ground state.", "In a crystal of molecules, the gap in r²SCAN+rVV10 was typically 35 to 45% narrower than by G₀W₀ in our tests."], "caution": "The crystal's structure or ground state is in some doubt; see the notes after the results.", "structure": {"cell": {"a": 7.277, "b": 7.59, "c": 8.393, "alpha": 68.24, "beta": 65.54, "gamma": 84.46}, "sites": [["P", "2i", 0.1686, 0.1272, 0.2357], ["P", "2i", 0.2166, 0.7741, 0.5146], ["O", "2i", 0.0243, 0.2383, 0.3693], ["O", "2i", 0.0435, 0.0103, 0.2045], ["O", "2i", 0.253, 0.6457, 0.4081], ["O", "2i", 0.2714, 0.9926, 0.3726], ["O", "2i", 0.3305, 0.2682, 0.0764], ["O", "2i", 0.3258, 0.7471, 0.6372], ["N", "2i", 0.1483, 0.6414, 0.1041], ["N", "2i", 0.2677, 0.2633, 0.5906], ["N", "2i", 0.2756, 0.8058, 0.9551], ["N", "2i", 0.2888, 0.2355, 0.7622], ["H", "2i", 0.1512, 0.1674, 0.6294], ["H", "2i", 0.17, 0.6311, 0.2202], ["H", "2i", 0.1612, 0.2858, 0.8398], ["H", "2i", 0.2121, 0.527, 0.0704], ["H", "2i", 0.2157, 0.927, 0.9773], ["H", "2i", 0.2396, 0.4026, 0.5243], ["H", "2i", 0.2778, 0.8092, 0.8295], ["H", "2i", 0.4027, 0.2334, 0.4988], ["H", "2i", 0.4094, 0.3214, 0.7276], ["H", "2i", 0.4236, 0.7978, 0.9445]], "relaxed_in": "r²SCAN+rVV10", "starting_structure": "a measured one from the Crystallography Open Database"}, "values": {"refractive_index_at_long_wavelengths": 1.54, "electronic_permittivity": 2.39, "refractive_index_at_589_nm": 1.55, "refractive_index_at_589_nm_by_polarisation": {"at 43° from b": 1.54, "at 15° from c": 1.56, "at 39° from a": 1.57}, "birefringence_at_long_wavelengths": 0.024, "birefringence_at_589_nm": 0.025, "abbe_number": 81, "onset_of_direct_absorption_at_1_per_μm_eV": 7.53, "onset_above_band_gap_eV": 0.59, "onset_of_direct_absorption_at_10_per_μm_eV": 8.79, "direct_absorption_at_589_nm_per_μm": 0, "efficiency_of_an_ideal_solar_cell_0.5_μm_thick_by_direct_absorption_percent": 0.0}, "ground_state": {"method": "r²SCAN+rVV10", "program": "dft", "energy_above_hull_meV_per_atom": 130, "magnetic_order": "none"}, "notes_on_the_results": {"notes": ["Every transition is moved up by 1.30 eV, which makes the least direct gap 6.99 eV, as in HSE06. The band gap in HSE06 is 6.94 eV, and without phonons nothing is absorbed between the two.", "The transition across r²SCAN+rVV10's least direct gap, at Γ, is forbidden or nearly so: its Kane energy 2|p|²/m is under 0.01 eV. The first transition at that point whose mean Kane energy is 1 eV or more lies 1.77 eV higher.", "Direct absorption that is under 1 per μm, but can still matter in a thick piece, begins at the least direct gap of 6.99 eV.", "Some polarisation reaches 1 per μm at 7.30 eV, and at 7.85 eV all of them do, a spread of 0.56 eV. The first polarisation lies at 41° from a and the last at 35° from b, 56° apart.", "Up to 14 eV, the mean ε₂, smoothed by 0.1 eV, has a peak of 2.6 at 11.8 eV.", "The remaining notes are on the crystal's structure and ground state.", "Learned potentials relaxed some other structures of this formula and put them higher, and DFT didn't calculate them, so one may still be lower."]}, "run_times": {"this_property": ["HSE06 single point with band energies (44 atoms, 18 k-points, bands at 7 k-points): 29 s on 16 vCPUs (Intel Xeon).", "r²SCAN+rVV10 single point with independent-particle optics (44 atoms, 48 k-points, 182 bands, k·p interpolation between the k-points): 38 s on 16 vCPUs (AMD EPYC).", "r²SCAN+rVV10 single point with independent-particle optics (44 atoms, 48 k-points, 1 k-point for the optics, 74 empty bands): 21 s on 16 vCPUs (AMD EPYC).", "Together these used 23 vCPU-minutes."]}}